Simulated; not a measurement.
{"formula": "ZrIr5Al4", "space_group": "P4/mmm", "property": "Bader charges", "method": {"name": "r²SCAN, with Bader's analysis of the density", "program": "our DFT code", "known_error": "In our tests on over 100 crystals, our DFT code's and VASP's mean charges of an element differed by 0.01 e in the median, and by about 0.3 e at most, in perchlorates, where our DFT code's match a calculation with all the electrons."}, "notes": ["Sites are numbered by element in the order of the structure's list, and are given only where an element's atoms differ by 0.05 e or more.", "A Bader charge is not an oxidation state: in a salt it's usually smaller, and in an alloy it also counts how the atoms share the space.", "Our own script averages the atoms' charges, and gives any maximum of the density on a bond between two like atoms of a non-metal or metalloid to those atoms.", "Electrons between the atoms, as in an electride, count as an atom's unless the density has a maximum there.", "The values leave out spin–orbit coupling."], "values": {"mean_charges_e": {"Zr": 1.66, "Ir": -2.15, "Al": 2.27}, "charges_of_unlike_sites_e": {"Ir1": -2.23, "Ir2": -2.01, "Ir3": -2.25}, "mean_basin_volumes_Å3": {"Zr": 12.5, "Ir": 22.6, "Al": 4.2}}, "structure": {"cell": {"a": 2.977, "c": 16.052}, "sites": [["Zr", "1a", 0, 0, 0], ["Ir", "1d", 0.5, 0.5, 0.5], ["Ir", "2h", 0.5, 0.5, 0.123], ["Ir", "2h", 0.5, 0.5, 0.3133], ["Al", "2g", 0, 0, 0.2144], ["Al", "2g", 0, 0, 0.4053]], "relaxed_in": "r²SCAN", "starting_structure": "a calculated one from the Alexandria database"}, "ground_state": {"method": "r²SCAN", "program": "our DFT code", "energy_above_hull_meV_per_atom": 0, "magnetic_order": "none"}, "run_times": {"this_property": ["Our DFT code, r²SCAN single point with Bader charges (10 atoms, 576 k-points): 20 s on 4 vCPUs (AMD EPYC)."]}}